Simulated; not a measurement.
{"formula": "AgMnP2Se6", "space_group": "C2", "property": "magnetic moments under pressure", "method": {"name": "r²SCAN+rVV10, from cells of slightly less and more volume with the shape and atoms relaxed, at 0 K", "program": "dft", "known_error": "In our tests of r²SCAN on three strongly magnetic metals, the net moment's fall with pressure was within 12% of the measured one in two of them, but three times too small in YFe₂, and in 29 crystals whose d ln m/d ln V was 1 or more, another meta-GGA found no magnetic order in half, and typically differed by a factor of two in the rest."}, "notes": ["Its molecules, chains or layers are only weakly bound to one another, so the modulus, and any slope per GPa, is rough.", "The remaining notes are on the crystal's structure and ground state.", "Without a U, r²SCAN+rVV10 can turn an insulating sulfide or selenide with moments into a metal, as r²SCAN did GaV₄S₈ in our tests, though most such metals had no gap in HSE06 either.", "r²SCAN+rVV10 can give a metal moments that are too large, or that the real one lacks, and can choose the wrong order."], "structure": {"cell": {"a": 6.338, "b": 11.036, "c": 7.018, "beta": 106.5}, "sites": [["Ag", "2a", 0, 0, 0], ["Mn", "2a", 0, 0.3327, 0], ["P", "4c", 0.0527, 0.6657, 0.1658], ["Se", "4c", 0.2269, 0.4946, 0.2576], ["Se", "4c", 0.2347, 0.3254, 0.7474], ["Se", "4c", 0.2491, 0.1791, 0.2548]], "relaxed_in": "r²SCAN+rVV10", "starting_structure": "a calculated one, made by putting other elements into a structure from the Materials Project or the Crystallography Open Database and relaxing it with the learned potential PET-OMat"}, "values": {"log_moment_slope_with_log_volume": 0.27, "hydrostatic_bulk_modulus_GPa": 25.6}, "ground_state": {"method": "r²SCAN+rVV10", "program": "dft", "energy_above_hull_meV_per_atom": 0, "magnetic_order": "ferromagnetic"}, "notes_on_the_results": {"notes": ["With 2% less and more volume (steps of 0.02 in ln V), and the shape and atoms relaxed, in the same magnetic order, the pressure changes by +0.57 and −0.46 GPa, which is a bulk modulus of 25.6 GPa. Each 1% of volume changes a by 0.14%, b by 0.18% and c by 0.60%, and the angles too.", "The integral of the spin density's size, which is 0.49 μB per atom, changes by −0.59% when squeezed and by +0.50% when stretched, so d ln m/d ln V is 0.27. The net moment doesn't change."]}, "run_times": {"this_property": ["r²SCAN+rVV10 relaxation in a fixed cell, 9 runs (10 atoms, 360 k-points, spin-polarised): from 44 s (4 steps) to 3.7 min (6 steps) on 16 vCPUs, summing to 16 min."]}}